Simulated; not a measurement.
{"formula": "Rb3Tm2BiS6", "space_group": "C2/m", "property": "orbital make-up of the electronic states", "method": {"name": "r²SCAN+rVV10, with Löwdin's projections of the states", "program": "our DFT code", "known_error": "In our tests on 61 crystals, our DFT code and VASP agreed within 0.05 eV on a centre and 1 point on a share nine times in ten, but another choice of orbitals often changes a share by 10 to 60% of itself, and typically moves a centre by 0.1 eV, or by 0.3 for an early metal's d and 0.7 for a metal's p."}, "notes": ["Our DFT code projects the states on free atoms' orbitals, made orthogonal by Löwdin's method, and our own script averages over energy, so counts and shares are approximate.", "A shell's centre is the mean energy of the middle 80% of its filled states, over all its element's atoms, and its marks are the means around their 10% and 90% points. Its count includes its share of the bonds, so a formally empty shell has one too.", "Energies are from the valence-band top, and states are counted down to −17 eV. A shell may have gaps between its marks, so its centre is a mean and needn't be a level. Weight in a distant band can pull a mark far out, and the centre too.", "The shares of the highest filled and the lowest empty state are means over any states that are degenerate with them. Those within 0.3 eV can differ, since a flatter band nearby can outweigh that state.", "The rest of the states lies in shells that aren't named, such as most elements' outer s, or in no orbital, as between the atoms. Most metals' empty p shells aren't projected on, so their neighbours' counts and shares take in part of that weight.", "The d shell of Tm is wide enough to take in part of the neighbours' states, so its weight in the filled states can be too high.", "These states are calculated without spin–orbit coupling, which would split Bi 6p and Rb 4p.", "The remaining notes are on the crystal's structure and ground state.", "Tm is calculated as trivalent, with its 4f electrons held in the core, so their moment and levels are left out. Its PAW file is pslibrary's, regenerated with an added f projector that was set by agreement with VASP.", "Tm's empty 4f level may really lie below the conduction band, and narrow the gap.", "Without spin–orbit coupling, the gap in r²SCAN+rVV10 of a compound of Pb, Bi or Po can be far wider than the real one, as it is in PbTe and Bi₂Te₃."], "structure": {"cell": {"a": 6.995, "b": 12.112, "c": 7.943, "beta": 107.07}, "sites": [["Rb", "2a", 0, 0, 0], ["Rb", "4g", 0, 0.337, 0], ["Tm", "4h", 0, 0.167, 0.5], ["Bi", "2d", 0, 0.5, 0.5], ["S", "4i", 0.2192, 0, 0.6934], ["S", "8j", 0.2376, 0.3274, 0.6948]], "relaxed_in": "r²SCAN+rVV10", "starting_structure": "a calculated one from the Alexandria database"}, "values": {"filled_shells": {"Rb 4p": {"electrons_per_atom": 6.0, "centre_eV": -10.37, "lower_mark_eV": -10.9, "upper_mark_eV": -10.1}, "Tm 5d": {"electrons_per_atom": 1.8, "centre_eV": null, "lower_mark_eV": null, "upper_mark_eV": -1.0}, "Bi 6s": {"electrons_per_atom": 2.0, "centre_eV": -9.34, "lower_mark_eV": -12.7, "upper_mark_eV": -1.8}, "Bi 6p": {"electrons_per_atom": 2.1, "centre_eV": null, "lower_mark_eV": null, "upper_mark_eV": -2.1}, "S 3p": {"electrons_per_atom": 4.9, "centre_eV": -1.63, "lower_mark_eV": -3.1, "upper_mark_eV": -0.6}}, "shares_within_0.3_eV_of_the_valence_band_top_percent": {"S 3p": 79, "Bi 6s": 12, "Tm 5d": 7, "the rest": 3}, "shares_within_0.3_eV_of_the_conduction_band_bottom_percent": {"Tm 5d": 56, "S 3p": 8, "Bi 6p": 2, "the rest": 34}, "shares_of_the_highest_filled_state_percent": {"S 3p": 82, "Bi 6s": 10, "Tm 5d": 5, "the rest": 2}, "shares_of_the_lowest_empty_state_percent": {"Tm 5d": 56, "S 3p": 7, "the rest": 38}}, "ground_state": {"method": "r²SCAN+rVV10", "program": "our DFT code", "energy_above_hull_meV_per_atom": 0, "magnetic_order_without_4f_moments": "none"}, "notes_on_the_results": {"notes": ["Part of Tm 5d lies far down, among the s bands, which pull its lower mark down to −11.6 eV, and can pull its centre too, which comes out at −3.33 eV, so neither is given as a value.", "Part of Bi 6p lies far down, among the s bands, which pull its lower mark down to −11.5 eV, and can pull its centre too, which comes out at −3.92 eV, so neither is given as a value.", "The highest energy at which Rb 4p holds most of the states is −9.86 eV, and the next band begins 0.60 eV above that."]}, "run_times": {"this_property": ["Our DFT code, r²SCAN+rVV10 single point with density of states (12 atoms, 100 k-points, 800-point k-mesh for the density of states): 57 s on 16 vCPUs (Intel Xeon)."]}}